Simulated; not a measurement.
{"formula": "YNiIn", "space_group": "P-62m", "property": "surface energy and work function", "of": {"face": "(1 1 -2 1)", "terminations": ["2 Ni, with 2 Y at 0.23 Å beneath it as cut", "NiIn, with Y at 0.46 Å beneath it as cut"]}, "method": {"name": "r²SCAN on a slab", "program": "dft", "known_error": "In our r²SCAN tests, work functions were 0.2 eV too low on average and up to 0.7 (37 faces of 16 crystals), and five elements' mean surface energies within 21% of measurement; compounds' are untested."}, "notes": ["The slab has no spin, so any moment that Ni would take up at the face is left out.", "The surface stress is rough: in our test on one face of a metal, it went from 0.8 to 1.9 N/m with the mesh and the thickness.", "The cut breaks 13.2 Y–In (3.12 to 3.27 Å), 10.3 Y–Ni (2.93 to 3.06 Å), 7.3 Ni–In (2.66 to 2.82 Å) and 2.9 In–In (3.26 Å) bonds per nm², for the two new faces together.", "The slab's two sides differ, so its energy and stress are their means, and any pair of numbers is in the order of the terminations.", "The slab is bare and stoichiometric. A learned potential (PET-OMat) chose its cut and starting positions, from which r²SCAN relaxed it, with its middle held. A reconstruction may have been missed, and no other thickness was tried."], "caution": "The crystal's structure or ground state is in some doubt; see the notes after the results.", "values": {"mean_surface_energy_J_per_m2": 1.2, "work_function_eV": [3.52, 4.03], "mean_tensile_surface_stress_averaged_over_directions_N_per_m": 1.0, "outer_atoms_move_out_from_slab_middle_A": [{"Ni": -0.33}, {"In": 0.04, "Ni": -0.13}]}, "structure": {"cell": {"a": 7.432, "c": 3.766}, "sites": [["Y", "3f", 0.4113, 0, 0], ["Ni", "1a", 0, 0, 0], ["Ni", "2d", "1/3", "2/3", 0.5], ["In", "3g", 0.7468, 0, 0.5]], "relaxed_in": "r²SCAN", "starting_structure": "a calculated one from the Materials Project", "slab": {"atoms": 36, "thickness_A": 10.6, "surface_cell": {"a": 8.33, "b": 8.33, "gamma": 101.2}}}, "ground_state": {"method": "r²SCAN", "program": "dft", "energy_above_hull_meV_per_atom": 3, "magnetic_order": "none"}, "notes_on_the_results": {"notes": ["The remaining notes are on the crystal's structure and ground state.", "Learned potentials relaxed some other structures of this formula and put them higher, and DFT didn't calculate them, so one may still be lower."]}, "run_times": {"this_property": ["The learned potential PET-OMat, first guess at the structure, which DFT may not use (9 atoms): 8 s on 4 vCPUs (Intel Xeon).", "The learned potential PET-OMat, screening and relaxations of candidate slabs, 3 runs (at most 112 atoms): from 37 s (1 face) to 4.4 min (10 faces) on 16 vCPUs (AMD EPYC), summing to 5.9 min.", "r²SCAN relaxation in a fixed cell, 3 runs (cell with vacuum): from 22 s (27 atoms, 25 k-points, 5 steps) to 54 s (36 atoms, 25 k-points, 5 steps) on 16 vCPUs (AMD EPYC), summing to 1.7 min.", "r²SCAN single point, 3 runs (cell with vacuum): from 25 s (27 atoms, 64 k-points) to 83 s (36 atoms, 49 k-points) on 16 vCPUs (AMD EPYC), summing to 2.4 min.", "r²SCAN single point, 3 runs (9 atoms): from 31 s (1,152 k-points) to 2.1 min (1,320 k-points) on 4 vCPUs (AMD EPYC), summing to 4.5 min.", "Together these used 3.0 vCPU-hours.", "These runs were for 3 cuts of its faces together."]}}